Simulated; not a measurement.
{"formula": "RbLiBi2Se4", "space_group": "Cmcm", "property": "electric field gradients and quadrupole couplings", "method": {"name": "r²SCAN+rVV10", "program": "dft", "known_error": "In our tests on 74 crystals, 83 quadrupole couplings of various elements lay typically 10% from the measured ones, and within 25% four times in five, though small ones can be far off."}, "notes": ["The gradients are for atoms at rest. Vzz is the tensor's principal value of largest size. A coupling is the size of eQVzz/h, for the isotope's tabulated quadrupole moment Q (Stone, IAEA, INDC(NDS)-0833, 2021, and for Bi arXiv:2503.19488). A site's number counts its element's sites in the structure's order. The gradients are calculated with harder PAW data than usual, which can change the gradients at elements other than Bi by about a tenth.", "Spin–orbit coupling is left out, which can move the gradients at and beside Bi. In our tests it moved some heavy elements' by next to nothing, and Bi's in Bi₂Se₃ by over half.", "The remaining notes are on the crystal's structure and ground state.", "The ground state's two gaps alone don't show whether spin–orbit coupling has inverted the bands.", "Without spin–orbit coupling, the gap in r²SCAN+rVV10 of a compound of Pb, Bi or Po can be far wider than the real one, as it is in PbTe and Bi₂Te₃.", "With spin–orbit coupling a gap in r²SCAN+rVV10 is usually too narrow, unless the bands are inverted, so it needn't be nearer the real one than the gap without."], "caution": "Some of these results are doubtful; see the notes after them.", "values": {"sites": {"Rb": {"Vzz_1e21_V_per_m2": 1.55, "asymmetry": 0.96, "isotope": "87Rb", "quadrupole_coupling_size_MHz": 5.0, "highest_NQR_line_MHz": 2.86}, "Li": {"Vzz_1e21_V_per_m2": -0.083, "asymmetry": 0.77, "isotope": "7Li", "quadrupole_coupling_size_MHz": 0.08, "highest_NQR_line_MHz": 0.044}, "Bi": {"Vzz_1e21_V_per_m2": 2.3, "asymmetry": 0.25, "Vzz_axis": "towards a neighbouring Se", "isotope": "209Bi", "quadrupole_coupling_size_MHz": 23.5, "highest_NQR_line_MHz": 3.89}, "Se1": {"Vzz_1e21_V_per_m2": -23.9, "asymmetry": 0.05}, "Se2": {"Vzz_1e21_V_per_m2": 26.6, "asymmetry": 0.22}, "Se3": {"Vzz_1e21_V_per_m2": -7.29, "asymmetry": 0.33}}}, "structure": {"cell": {"a": 4.245, "b": 14.336, "c": 14.832}, "sites": [["Rb", "4c", 0, 0.1084, 0.25], ["Li", "4c", 0, 0.8396, 0.25], ["Bi", "8f", 0, 0.3658, 0.0625], ["Se", "4a", 0, 0, 0], ["Se", "4c", 0, 0.4283, 0.25], ["Se", "8f", 0, 0.2637, 0.6102]], "relaxed_in": "r²SCAN+rVV10", "starting_structure": "a calculated one from the Alexandria database"}, "ground_state": {"method": "r²SCAN+rVV10", "program": "dft", "energy_above_hull_meV_per_atom": 16, "magnetic_order": "none"}, "notes_on_the_results": {"notes": ["By Löwdin's projections, Bi's p orbital along the axis of Vzz holds 0.75 electrons, and the two across it 0.76 each on average. These counts move charge from anions to cations, so they compare only between sites with like neighbours, and to about 0.03 electron. In our tests an imbalance of under 0.2 electron followed the gradient poorly.", "Where the asymmetry is near 1, Vzz's sign and axis say little."]}, "run_times": {"this_property": ["r²SCAN+rVV10 single point with electric field gradients (16 atoms, 96 k-points, 800 eV cutoff): 52 s on 16 vCPUs (Intel Xeon).", "r²SCAN+rVV10 single point (16 atoms, 96 k-points): 26 s on 16 vCPUs (Intel Xeon).", "Together these used 21 vCPU-minutes."]}}